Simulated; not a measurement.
{"material": "amorphous In₆₂Mg₁₆Zn₁₄Sn₈ oxide", "family": "amorphous oxide semiconductors", "design": {"base": "In", "second": "Mg", "second_percent": 16, "third": "Sn", "third_percent": 8, "fourth": "Zn", "fourth_percent": 14}, "nominal_atomic_percent": {"In": 25.94, "Mg": 6.69, "O": 58.16, "Sn": 3.35, "Zn": 5.86}, "method": "One cell of this glass, which learned potentials quenched from the melt and DFT then relaxed. One cell's values scatter about the glass's. Springs kept the hot anions from pairing. So fast a quench leaves more disorder than a real glass has, and the composition may really crystallise or unmix. VASP then calculated the cells in r²SCAN+rVV10 at one k-point, without spin. A cell counts as relaxed if no force is over 0.15 eV/Å. A learned potential proposes how the ions follow a strain or a field, and directions in which it slides are pinned. That can leave one cell's modulus a fifth too high. The moduli are Voigt's averages, an upper bound. Neighbours are counted within 1.32 times the cation's usual distance to its three nearest anions, and their means are over the cations. The mean bond length averages each kind of bond's median. The formation energy is from the elements' crystals and molecules, whose runs had their own cutoff and k-meshes, with no correction. The electrons' responses are plain r²SCAN's. The spectrum is of independent electrons on a finer mesh, with the empty bands raised by HSE06's shift. Tauc's line is fitted where α is 30,000 to 200,000 per cm, and no gap is given where it ends well below the cells' lowest transitions. The index is at 633 nm, from ε∞ in a finite field, with that spectrum's dispersion.", "check_against_measurements": {"summary": "Against measurements on dense films and bulk glasses of oxides and oxynitrides, this method's mean error, and its root-mean-square error in a change, were: density 1% low and 5% (45 cases); Young's modulus 18% low and 21% (29 cases); index 1% high and 3% (34 cases); dielectric constant κ 3% low and 37% (76 cases); Tauc gap 13% low and 23% (31 cases, and 1 with no value). Over amorphous materials of all sorts, they were 1% high and 2% for 50 bond lengths, and 1% high and 13% for 53 coordination numbers. No formation energy or thermal conductivity was compared.", "properties": {"density": {"bar": "met", "least_change_taken_as_resolved": "12%"}, "Young's modulus": {"bar": "missed, with an error in a change of 21% (23% among films), against a bar of 11% and 64% for predicting no change", "least_change_taken_as_resolved": "26%"}, "refractive index": {"bar": "missed, with an error in a change of 4.1% among films, against a bar of 3.5% and 19% for predicting no change", "least_change_taken_as_resolved": "7%"}, "dielectric constant κ": {"bar": "missed, with an error in a change of 37% (45% among films), against a bar of 15% and 90% for predicting no change", "least_change_taken_as_resolved": "57%"}, "mean bond length": {"bar": "missed, with an error in a change of 2.7% among films, against a bar of 2% and 22% for predicting no change", "least_change_taken_as_resolved": "4%"}, "mean coordination number": {"bar": "missed, with an error in a change of 13% (15% among films), against a bar of 10% and 69% for predicting no change", "least_change_taken_as_resolved": "17%"}}}, "atoms_in_the_cell": {"In": 26, "Mg": 7, "O": 59, "Sn": 4, "Zn": 5}, "density_g_per_cm3": 6.276, "youngs_modulus_gpa": 111.2, "mean_coordination": 5.333, "mean_bond_length_angstrom": 2.127, "formation_energy_ev_per_atom": -1.893, "bulk_modulus_gpa": 111.901, "shear_modulus_gpa": 41.667, "failures": [], "structure_from_the_learned_potential": {"cubic_cell_side_angstrom": 10.921, "positions_angstrom": {"In": [[1.788, 5.457, 0.527], [5.996, 0.337, 7.039], [7.168, 8.709, 9.704], [9.3, 8.879, 7.09], [3.784, 9.297, 0.446], [0.834, 7.956, 2.292], [10.538, 4.278, 6.374], [9.739, 10.026, 0.147], [10.876, 2.841, 9.378], [0.79, 2.52, 2.013], [8.502, 1.577, 1.606], [6.046, 1.11, 10.444], [2.915, 10.921, 7.84], [5.165, 5.947, 10.7], [1.114, 8.759, 9.504], [2.477, 0.058, 3.881], [5.546, 10.563, 2.985], [6.366, 5.442, 2.784], [9.472, 6.92, 4.606], [2.662, 1.689, 10.499], [9.078, 6.069, 0.968], [5.998, 8.178, 5.253], [10.83, 1.376, 5.649], [3.769, 3.001, 2.822], [8.741, 0.668, 8.767], [2.772, 2.662, 6.523]], "Mg": [[5.173, 3.199, 8.421], [1.755, 4.889, 4.292], [10.057, 5.867, 8.864], [2.216, 5.502, 8.368], [7.948, 3.043, 6.815], [4.266, 8.222, 8.18], [10.379, 10.171, 3.628]], "O": [[6.986, 1.71, 5.835], [1.209, 9.281, 4.115], [0.846, 6.738, 9.472], [9.595, 10.524, 5.453], [9.274, 2.946, 5.228], [2.075, 4.188, 2.454], [9.815, 2.033, 7.616], [2.554, 6.237, 6.45], [10.734, 5.313, 4.579], [1.259, 3.318, 0.025], [4.512, 2.431, 10.13], [9.762, 8.306, 3.153], [9.908, 1.27, 10.539], [9.434, 4.683, 10.279], [0.535, 4.491, 8.181], [3.665, 9.543, 2.617], [4.635, 6.117, 1.861], [2.625, 1.477, 1.694], [0.607, 9.227, 0.634], [5.392, 7.006, 7.115], [10.801, 7.696, 6.208], [8.498, 8.13, 0.455], [7.163, 1.001, 3.167], [6.313, 8.492, 3.041], [8.392, 5.695, 3.144], [8.333, 7.267, 8.615], [6.283, 4.916, 9.098], [7.187, 2.538, 0.437], [7.899, 7.385, 5.922], [1.78, 1.734, 8.572], [2.345, 8.794, 7.613], [7.029, 5.568, 0.74], [3.278, 5.532, 10.053], [1.953, 0.566, 5.977], [1.115, 3.165, 5.451], [2.61, 10.338, 9.982], [10.239, 9.717, 8.865], [6.232, 10.19, 5.172], [8.821, 4.844, 7.438], [0.123, 6.137, 1.544], [5.19, 6.354, 4.41], [5.742, 3.506, 2.936], [5.175, 7.991, 10.038], [3.692, 4.264, 7.621], [0.527, 0.981, 3.536], [6.925, 1.875, 8.514], [4.277, 1.191, 3.907], [4.841, 10.034, 8.203], [3.549, 3.978, 4.837], [7.67, 9.976, 7.78], [3.8, 8.53, 5.039], [2.072, 6.821, 3.823], [9.15, 10.569, 2.087], [5.309, 10.631, 0.842], [7.713, 10.598, 10.398], [2.687, 7.593, 1.232], [6.308, 4.492, 6.38], [4.336, 1.61, 7.285], [9.767, 3.124, 2.09]], "Sn": [[3.848, 7.519, 3.095], [7.172, 5.976, 7.514], [1.891, 8.003, 5.67], [4.431, 5.332, 6.057]], "Zn": [[7.604, 4.065, 10.348], [7.928, 0.3, 4.834], [6.122, 2.336, 4.327], [9.396, 4.055, 3.675], [8.034, 8.812, 2.253]]}}, "structure_relaxed_by_dft": {"cubic_cell_side_angstrom": 10.905, "positions_angstrom": {"In": [[1.798, 5.45, 0.532], [5.993, 0.327, 7.03], [7.154, 8.69, 9.706], [9.281, 8.864, 7.077], [3.776, 9.288, 0.44], [0.834, 7.944, 2.286], [10.529, 4.276, 6.362], [9.72, 10.008, 0.157], [10.843, 2.864, 9.378], [0.778, 2.507, 1.994], [8.485, 1.571, 1.608], [6.032, 1.112, 10.42], [2.913, 0.002, 7.834], [5.162, 5.924, 10.68], [1.114, 8.747, 9.493], [2.468, 0.064, 3.861], [5.529, 10.556, 2.978], [6.354, 5.438, 2.774], [9.455, 6.902, 4.601], [2.66, 1.697, 10.476], [9.067, 6.04, 0.97], [5.98, 8.165, 5.245], [10.818, 1.371, 5.645], [3.768, 3.005, 2.803], [8.736, 0.665, 8.758], [2.772, 2.653, 6.517]], "Mg": [[5.169, 3.204, 8.418], [1.75, 4.876, 4.272], [10.048, 5.866, 8.852], [2.218, 5.488, 8.355], [7.945, 3.041, 6.812], [4.271, 8.213, 8.181], [10.354, 10.15, 3.629]], "O": [[6.984, 1.703, 5.841], [1.201, 9.265, 4.104], [0.852, 6.726, 9.462], [9.581, 10.505, 5.459], [9.264, 2.934, 5.224], [2.067, 4.176, 2.44], [9.803, 2.042, 7.613], [2.553, 6.229, 6.441], [10.723, 5.302, 4.564], [1.264, 3.32, 0.022], [4.507, 2.46, 10.139], [9.74, 8.29, 3.151], [9.904, 1.275, 10.542], [9.432, 4.655, 10.256], [0.54, 4.493, 8.166], [3.649, 9.533, 2.611], [4.596, 6.054, 1.853], [2.619, 1.462, 1.69], [0.616, 9.225, 0.634], [5.383, 6.998, 7.107], [10.786, 7.684, 6.2], [8.491, 8.106, 0.451], [7.143, 1.004, 3.162], [6.268, 8.462, 3.008], [8.375, 5.687, 3.145], [8.321, 7.263, 8.603], [6.276, 4.906, 9.075], [7.167, 2.534, 0.445], [7.883, 7.381, 5.912], [1.775, 1.744, 8.546], [2.348, 8.782, 7.608], [7.025, 5.551, 0.734], [3.282, 5.5, 10.03], [1.95, 0.546, 5.963], [1.118, 3.156, 5.441], [2.598, 10.336, 9.968], [10.221, 9.705, 8.852], [6.226, 10.172, 5.157], [8.814, 4.846, 7.423], [0.123, 6.133, 1.534], [5.181, 6.344, 4.397], [5.741, 3.506, 2.942], [5.164, 7.974, 10.037], [3.692, 4.257, 7.605], [0.511, 0.982, 3.528], [6.922, 1.891, 8.514], [4.267, 1.203, 3.898], [4.845, 10.027, 8.228], [3.542, 3.968, 4.819], [7.657, 9.965, 7.772], [3.795, 8.519, 5.035], [2.077, 6.805, 3.812], [9.134, 10.547, 2.094], [5.292, 10.63, 0.84], [7.698, 10.587, 10.39], [2.685, 7.582, 1.207], [6.306, 4.489, 6.355], [4.343, 1.607, 7.286], [9.744, 3.135, 2.066]], "Sn": [[3.849, 7.502, 3.077], [7.162, 5.973, 7.498], [1.889, 7.993, 5.662], [4.424, 5.322, 6.037]], "Zn": [[7.593, 4.041, 10.313], [7.924, 0.307, 4.82], [6.1, 2.338, 4.344], [9.367, 4.039, 3.67], [8.011, 8.788, 2.252]]}}, "run_times": ["melt and quench on the learned potential PET-MAD-S 1.6 (with VASP's single points, to correct its pressure), 6 runs (98 to 101 atoms): 1,955 to 7,626 s each on 16 vCPUs (AMD EPYC, Intel Xeon).", "r²SCAN+rVV10 relaxation in VASP, 6 runs (98 to 101 atoms): 400 to 4,455 s each on 16 vCPUs (AMD EPYC, Intel Xeon).", "r²SCAN response to a field in VASP, 4 runs (100 to 101 atoms): 1,454 to 3,117 s each on 16 vCPUs (AMD EPYC, Intel Xeon).", "r²SCAN+rVV10 force constants in VASP, 4 runs (100 to 101 atoms): 829 to 2,022 s each on 16 vCPUs (AMD EPYC, Intel Xeon).", "r²SCAN+rVV10 elastic constants in VASP, 6 runs (98 to 101 atoms): 1,125 to 4,073 s each on 16 vCPUs (AMD EPYC, Intel Xeon).", "HSE06 levels in VASP, 4 runs (100 to 101 atoms): 159 to 268 s each on 16 vCPUs (AMD EPYC, Intel Xeon).", "r²SCAN optical spectrum in VASP, 4 runs (100 to 101 atoms): 985 to 2,073 s each on 16 vCPUs (AMD EPYC)."]}